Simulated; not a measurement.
{"formula": "Bi2Te2Se", "space_group": "R-3m", "property": "point defect", "of": {"defect": "N on Se's site"}, "method": {"name": "r²SCAN+rVV10 supercell at one k-point, searched from several starting structures in PBEsol, corrected for its size, and set against HSE06's band edges", "program": "VASP 6.6.1, with our DFT code for the band edges and the permittivity, and pydefect 0.10.1 for the correction", "known_error": "Twenty-four acceptors' levels were 0.26 eV from measured ones on average, and mostly too deep; formation energies were 0.5 eV off for Schottky and Frenkel pairs, nearly all in halides, and a like calculation of neutral oxygen vacancies was 0.8 eV off."}, "notes": ["Charges from +1 to −1 were calculated, in a supercell of 50 atoms whose images lie 11.4 Å apart. There, at one mean-value k-point, away from Γ, VASP relaxed eight defect structures with PBEsol, and then, with r²SCAN+rVV10, the best at each charge that the defect held. A relaxation stops, often at its first step in the second functional, once it is predicted to gain under 4 meV more in the first or 8 meV in the second, and that gain is counted. One that runs out of steps may have up to 50 meV left. The size correction (after Kumagai and Oba) uses a static permittivity of 18 to 83 by axis.", "N₂ is taken as no richer than at 1000 K and 1 bar, and all else is at 0 K.", "Only the nearest neighbours are listed, so longer bonds may be left out.", "The remaining notes are on the crystal's structure and ground state.", "The ground state's two gaps alone don't show whether spin–orbit coupling has inverted the bands.", "Without spin–orbit coupling, the gap in r²SCAN+rVV10 of a compound of Pb, Bi or Po can be far wider than the real one, as it is in PbTe and Bi₂Te₃.", "With spin–orbit coupling a gap in r²SCAN+rVV10 is usually too narrow, unless the bands are inverted, so it needn't be nearer the real one than the gap without."], "caution": "Some of these results are doubtful; see the notes after them.", "structure": {"cell": {"a": 4.303, "c": 30.935}, "sites": [["Bi", "6c", 0, 0, 0.3931], ["Te", "6c", 0, 0, 0.2168], ["Se", "3a", 0, 0, 0]], "relaxed_in": "r²SCAN+rVV10", "starting_structure": "a calculated one from the Materials Project"}, "values": {"host_band_gap_eV": 0.71, "stable_charges": [0, -1], "transition_levels": [{"charges": "0/-1", "above_valence_band_eV": 0.0, "below_conduction_band_eV": 0.7, "kind": "shallow acceptor"}], "formation_energy_with_fermi_level_at_valence_band_top_eV": {"0": 3.81, "-1": 3.81}, "formation_energy_with_fermi_level_in_mid_gap_eV": 3.46, "growth_for_these_energies": {"favours_the_defect": "most", "chemical_potentials_from_elements_at_0_K_eV": {"N": -1.03, "Se": -0.81}, "in_equilibrium_with": ["N₂ gas at 1000 K and 1 bar", "solid Bi₂Te₃ from the Materials Project", "solid Bi₄Te₃ from the Materials Project"]}}, "ground_state": {"method": "r²SCAN+rVV10", "program": "our DFT code", "energy_above_hull_meV_per_atom": 0, "magnetic_order": "none"}, "notes_on_the_results": {"notes": ["Aligned by the mean electrostatic potential, HSE06's valence-band top lies 0.15 eV below r²SCAN+rVV10's, and its conduction-band bottom 0.04 eV above r²SCAN+rVV10's, whose gap is 0.51 eV with the supercell's settings. These values leave out spin–orbit coupling, which narrows the ground state's gap by 0.31 eV. Unless it is said below, a deep level stays put while those edges move, so its depth changes by that edge's shift.", "The level (0/−1) is shallow: no deeper state of its hole was found by a search that began in PBEsol, and a hydrogen-like model with a calculated band mass of 0.25 free-electron masses binds it by under 0.01 eV.", "At a charge of −1, it has 3 Bi at 2.34 Å, where Se had 6 Bi at 3.10 Å, and lies 0.6 Å off the site.", "With the Fermi level at the valence-band top, the formation energy is 4.74 eV at a charge of +1. By these runs that charge is never stable, and in a larger cell the defect may not keep it."]}, "run_times": {"this_property": ["Our DFT code, r²SCAN single point, 2 runs (5 atoms): 3 s (64 k-points) and 4 s (338 k-points) on 4 vCPUs (AMD EPYC).", "Our DFT code, r²SCAN single point with band energies, 3 runs (5 atoms): from 6 s (147 k-points, bands at 3 k-points) to 7 s (147 k-points, bands at 88 k-points) on 4 vCPUs (AMD EPYC), summing to 19 s.", "Our DFT code, HSE06 single point with band energies (5 atoms, 100 k-points, bands at 4 k-points): 6.5 min on 16 vCPUs (AMD EPYC).", "Our DFT code, r²SCAN DFPT Γ-point phonons, permittivity and Born charges with their ground state (5 atoms, 338 k-points, further k-points of its own for the field's response): 79 s on 16 vCPUs (AMD EPYC).", "pydefect, finite-size charge corrections, 7 runs: 3 to 4 s each on 4 vCPUs (AMD EPYC), summing to 22 s.", "Its runs, timed or not, include those on the perfect crystal, and any on an element, but not those behind its hull of competing phases."]}}